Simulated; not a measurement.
{"formula": "SrSn2Te4", "space_group": "Cmcm", "property": "Mössbauer parameters", "of": {"nucleus": "119Sn"}, "method": {"name": "r²SCAN+rVV10", "program": "dft", "known_error": "In our tests its isomer shifts missed 27 measured ones by 0.12 mm/s on average, and its splittings were typically a quarter off, and too large for tin(II)."}, "notes": ["The parameters are for atoms at rest. Velocities are for the γ ray of 23.87 keV. The splitting has the sign of eQVzz, for the excited level's tabulated quadrupole moment Q of −132 mb (Stone, IAEA, INDC(NDS)-0833, 2021).", "The isomer shift is against CaSnO₃ or SnO₂, from the density at the nucleus by a straight line that is fitted to the measured shifts of 27 sites. How well it ranks similar crystals hasn't been tested.", "Spin–orbit coupling is left out, which can move the gradients at and beside Sn and Te. In our tests it moved some heavy elements' by next to nothing, and Bi's in Bi₂Se₃ by over half."], "caution": "The crystal's structure or ground state is in some doubt; see the notes after the results.", "structure": {"cell": {"a": 4.537, "b": 14.917, "c": 13.828}, "sites": [["Sr", "4c", 0, 0.0935, 0.25], ["Sn", "8f", 0, 0.3635, 0.0599], ["Te", "4a", 0, 0, 0], ["Te", "4c", 0, 0.441, 0.25], ["Te", "8f", 0, 0.2694, 0.641]], "relaxed_in": "r²SCAN+rVV10", "starting_structure": "a calculated one from the Alexandria database"}, "values": {"sites": {"Sn": {"isomer_shift_mm_per_s": 3.14, "quadrupole_splitting_mm_per_s": 1.05, "Vzz_1e21_V_per_m2": -12.6, "asymmetry": 0.03, "Vzz_axis": "towards a neighbouring Te"}}}, "ground_state": {"method": "r²SCAN+rVV10", "program": "dft", "energy_above_hull_meV_per_atom": 75, "magnetic_order": "none"}, "notes_on_the_results": {"notes": ["By Löwdin's projections, Sn's valence shell holds 1.76 s and 2.01 p electrons, of which the p orbital along the axis of Vzz holds 0.74 electrons, and the two across it 0.64 each on average. These counts move charge from anions to cations, so they compare only between sites with like neighbours, and to about 0.03 electron. In our tests an imbalance of under 0.2 electron followed the gradient poorly. In a few test crystals an s electron was worth about +3.6 mm/s of shift, and a p electron −0.4.", "The remaining notes are on the crystal's structure and ground state.", "The ground state's bands, in r²SCAN+rVV10, touch or overlap only slightly, and that functional can close a real gap."]}, "run_times": {"this_property": ["r²SCAN+rVV10 single point with electric field gradients, 2 runs (14 atoms): 14 s (192 k-points) and 27 s (450 k-points) on 16 vCPUs (AMD EPYC).", "r²SCAN+rVV10 single point (14 atoms, 192 k-points): 27 s on 16 vCPUs (AMD EPYC).", "Together these used 18 vCPU-minutes."]}}